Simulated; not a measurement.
{"formula": "WCrCo2", "space_group": "P4/mmm", "property": "Bader charges", "method": {"name": "r²SCAN, with Bader's analysis of the density", "program": "our DFT code", "known_error": "In our tests on over 100 crystals, our DFT code's and VASP's mean charges of an element differed by 0.01 e in the median, and by about 0.3 e at most, in perchlorates, where our DFT code's match a calculation with all the electrons."}, "notes": ["A Bader charge is not an oxidation state: in a salt it's usually smaller, and in an alloy it also counts how the atoms share the space.", "Our own script averages the atoms' charges, and gives any maximum of the density on a bond between two like atoms of a non-metal or metalloid to those atoms.", "Electrons between the atoms, as in an electride, count as an atom's unless the density has a maximum there.", "The values leave out spin–orbit coupling.", "The remaining notes are on the crystal's structure and ground state.", "r²SCAN puts the magnetic metals Cr, Fe and Co too low in energy beside many of their compounds, so one that has been made can seem unstable, most of all where that element is among its competing phases.", "r²SCAN can give a metal moments that are too large, or that the real one lacks, and can choose the wrong order."], "structure": {"cell": {"a": 3.625, "c": 3.602}, "sites": [["W", "1a", 0, 0, 0], ["Cr", "1c", 0.5, 0.5, 0], ["Co", "2e", 0, 0.5, 0.5]], "relaxed_in": "r²SCAN", "starting_structure": "a calculated one from the Alexandria database"}, "values": {"mean_charges_e": {"W": 0.4, "Cr": 0.6, "Co": -0.5}, "mean_basin_volumes_Å3": {"W": 14.2, "Cr": 9.8, "Co": 11.7}}, "ground_state": {"method": "r²SCAN", "program": "our DFT code", "energy_above_hull_meV_per_atom": 225, "magnetic_order": "antiferromagnetic"}, "run_times": {"this_property": ["Our DFT code, r²SCAN single point with Bader charges (8 atoms, 10×10×10 k-mesh, spin-polarised): 2.2 min on 4 vCPUs (Intel Xeon)."]}}